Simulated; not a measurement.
{"formula": "Sr5Rh2Bi", "space_group": "I4/mcm", "property": "relaxed structure and formation energy", "method": {"name": "r²SCAN", "program": "dft", "known_error": "On alloys and other crystals with few anions or none in our tests, it missed measured formation enthalpies by 0.05 eV per atom and volumes by 1.5% on average. Its competing phases and elements may have used any of our builds. Put on one zero, their energies agreed within 0.13 meV per atom in nine of ten, but about one magnetic run in fifty ended in another state."}, "notes": ["A learned potential took the relaxation's first steps, and DFT finished it. No distortion of lower symmetry was looked for, except any that an order of spins or orbitals brings, so the crystal may be unstable against one.", "The values with spin–orbit coupling rest on a further run, with no atom moved. All the others leave it out.", "The hull is built from a list of measured and predicted phases of these elements, in the same method. Most of those were relaxed by a learned potential and then loosely by DFT, which in a few left the potential's cell as it was.", "In our tests the cohesive energies of 22 transition metals missed by 0.4 eV per atom on average, and a compound carries its elements' errors in proportion.", "Without spin–orbit coupling, which lowers free atoms of Tl, Pb, Bi and Po, the cohesive energy is too high.", "The states at the Fermi level are averaged over about 0.1 eV.", "A label such as Sr1 counts that element's sites, in the structure's order.", "The formation energy is relative to fcc Sr (ferromagnetic in r²SCAN, unlike the real metal; the moments lower that metal by about 8 meV per Sr atom), fcc Rh and rhombohedral Bi.", "Our list of phases has no other structure of this formula, so none was compared."], "structure": {"cell": {"a": 8.21, "c": 15.432}, "sites": [["Sr", "4c", 0, 0, 0], ["Sr", "16l", 0.1715, 0.6715, 0.1305], ["Rh", "8h", 0.3851, 0.8851, 0], ["Bi", "4a", 0, 0, 0.25]], "relaxed_in": "r²SCAN", "before_relaxation": {"source": "a calculated one, made by putting other elements into a structure from the Materials Project or the Crystallography Open Database and relaxing it with the learned potential PET-OMat", "space_group": "I4/mcm", "cell": {"a": 8.305, "c": 15.366}, "sites": [["Sr", "4c", 0, 0, 0], ["Sr", "16l", 0.1688, 0.6688, 0.1314], ["Rh", "8h", 0.3839, 0.8839, 0], ["Bi", "4a", 0, 0, 0.25]]}}, "values": {"formation_energy_eV_per_atom": -0.511, "energy_above_hull_meV_per_atom": 0, "cohesive_energy_eV_per_atom": 3.28, "band_gap_eV": 0.0, "states_at_fermi_level_per_eV_per_atom": 0.49, "unenhanced_sommerfeld_coefficient_mJ_per_K2_per_mol_of_atoms": 1.15, "density_g_per_cm3": 5.45, "volume_Å3_per_atom": 32.51, "magnetic_order": "none", "formation_energy_with_spin_orbit_eV_per_atom": -0.502, "band_gap_with_spin_orbit_eV": 0.0, "states_at_fermi_level_with_spin_orbit_per_eV_per_atom": 0.49, "dimensions_of_bonding": 3, "is_polar": false, "nearest_neighbours_Å": {"Rh–Rh": 2.67, "Sr–Rh": 3.13, "Sr–Bi": 3.56}, "neighbours": {"Sr1": "4 Rh at 3.30 Å, 8 Sr at 3.65 Å and 2 Bi at 3.86 Å", "Sr2": "3 Rh (2 at 3.13 and 1 at 3.20 Å), 2 Bi at 3.56 Å and 5 Sr at 3.65 to 4.11 Å", "Rh": "1 Rh at 2.67 Å and 8 Sr (4 at 3.13, 2 at 3.20 and 2 at 3.30 Å)", "Bi": "10 Sr (8 at 3.56 and 2 at 3.86 Å)"}, "lowest_mixture_of_other_formulas": [{"formula": "Sr5Rh2", "space_group": "C2/c", "share_of_atoms": 0.51, "formation_energy_eV_per_atom": -0.195, "structure_is_from": "Alexandria"}, {"formula": "Sr5Bi3", "space_group": "P6_3/mcm", "share_of_atoms": 0.333, "formation_energy_eV_per_atom": -1.086, "structure_is_from": "the Materials Project"}, {"formula": "SrRh2", "space_group": "Fd-3m", "share_of_atoms": 0.156, "formation_energy_eV_per_atom": -0.278, "structure_is_from": "the Materials Project"}], "energy_above_that_mixture_meV_per_atom": -6}, "notes_on_the_results": {"notes": ["The relaxed crystal is itself among the listed phases, one built by analogy.", "No moments survive from a start with parallel spins."]}, "run_times": {"relaxation_and_ground_state": ["The learned potential PET-MAD, first guess at the structure, which DFT may not use (16 atoms): 12 s on 4 vCPUs (Intel Xeon).", "r²SCAN single point, 4 runs (16 atoms): from 16 s (75 k-points, light settings) to 57 s (200 k-points) on 4 vCPUs (Intel Xeon), summing to 2.1 min.", "r²SCAN relaxation (16 atoms, 75 k-points, 6 steps): 38 s on 4 vCPUs (Intel Xeon 6975P-C).", "r²SCAN single point with band energies (16 atoms, 5×5×5 k-mesh, bands at 61 k-points): 91 s on 4 vCPUs (Intel Xeon Platinum 8259CL).", "r²SCAN single point with density of states (16 atoms, 75 k-points, 600-point k-mesh for the density of states): 44 s on 4 vCPUs (Intel Xeon).", "r²SCAN+SOC single point with density of states (16 atoms, 75 k-points, 600-point k-mesh for the density of states): 43 s on 16 vCPUs (AMD EPYC).", "Together these used 32 vCPU-minutes."]}}